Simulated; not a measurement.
{"material": "amorphous SiO₂/largely crystalline HfO₂ with an oxide layer of 50% Dy and 50% In, at 3.6×10¹⁴ cations/cm²", "family": "thinner and thicker dipole layers between amorphous silica and largely crystalline hafnia", "design": {"dopant": "Dy", "codopant": "In", "share": 50, "cations": 4}, "added_cations_1e14_per_cm2": {"Dy": 1.81, "In": 1.81}, "method": "Learned potentials made this structure. NEP89 quenched the two films, and PET-MAD relaxed them, and then, with every mass set to 25 u, melted the middle of the stack at 5000 K, held it at 3200 K for 4.5 ps, cooled it to 1400 K in 9 ps and then to 100 K, and relaxed it. r²SCAN in our DFT code at 500 eV (PAW, Γ point, dipole correction) then relaxed it for up to 12 steps, towards 0.12 eV/Å. Atoms tagged 0 stayed where the potentials put them, and those tagged 2 moved as one body. The undoped stacks' and crystalline oxides' values were calculated beforehand in our DFT code, with the same PAW files. A threshold shift is the vacuum step of a blank, which is the same stack with a layer of HfO₂, less this stack's. The learned potential is poor for open 4f shells, so it melted Y in place of Dy, and only the DFT relaxation tells the two apart. There Dy is trivalent, with its 4f electrons held in the core, so their levels are left out of the gap. The blank's layer has as many cations as this one. What HSE06 adds to the blank is taken from a blank with eight. No cell was tested for whether bonds still join the silica to the hafnia.", "check_against_measurements": "At this dose the method failed its check. With La, Al and Y, mean shifts from the blank were 0.165 V off, where predicting no shift gives 0.166, though the three came out in the measured order. From the stack with no layer, which wasn't the check's zero, they were 0.05 V off. The measured values were interpolated or scaled from other doses, and the other elements and quantities are unchecked at this one. Measured with Dy alone, in other stacks: about −0.25 V from a 1 nm cap, of which an unknown share reached the interface (Van Elshocht et al., Journal of Vacuum Science and Technology B 27, 209, 2009). No measured shift was compared for In.", "limits": "There is no silicon channel, gate metal or fixed charge, and the layer was put at the interface by hand. The potentials have no explicit long-range electrostatics. PET-MAD's energies favour large dipoles more than r²SCAN's do, so it probably exaggerates differences between layers. The slab's free faces can set its gap. The melt's height is fixed by an assumed volume for each oxide, which the added thickness mostly repeats.", "note": "This is one small glass. Its step scatters from glass to glass by 0.6 to 1.2 V, depending on the layer, so only the mean of many is a prediction. A state's shares are as our DFT code divides it among the atoms, and another division would give other shares.", "caution": "Some of these results are doubtful; see the notes after them.", "zero_of_the_shifts": "The blank only adds HfO₂ to HfO₂, which should shift nothing, yet its vacuum step lies 0.21 ± 0.05 V from that of the stack with no layer, for an unknown cause. So the zero of these shifts is unsure by about that much, and those from the blank were mostly more negative than the measured ones. This layer's mean shift is negative from the blank and positive from the stack with no layer, so the calculation doesn't show which way it moves a threshold.", "threshold_shift_of_all_cells_V": {"mean": -0.118, "standard_error": 0.064, "cells": 128, "mean_from_the_stack_with_no_layer": 0.095}, "r2SCAN": {"vacuum_step_hafnia_less_silica_eV": -0.967, "slab_gap_eV": 3.81, "highest_filled_state_shares": {"O": 0.95, "Si": 0.0, "Hf": 0.04, "In": 0.0, "Dy": 0.0}, "lowest_empty_state_shares": {"O": 0.52, "Si": 0.01, "Hf": 0.16, "In": 0.27, "Dy": 0.04}, "threshold_shift_V": -1.508, "largest_force_left_eV_per_angstrom": 1.024, "dopants": {"Dy": {"effective_coordination_number": 4.78, "oxygen_bond_angstrom": 2.276, "share_of_its_oxygens_on_Si": 0.64, "share_of_its_oxygens_on_Hf": 0.45}, "In": {"effective_coordination_number": 5.7, "oxygen_bond_angstrom": 2.178, "share_of_its_oxygens_on_Si": 0.08, "share_of_its_oxygens_on_Hf": 0.92}}, "Si_O_Si_bridges": 45, "oxygens_on_one_Si": 6, "O_O_bonds": 0}, "structure_from_the_learned_potentials": {"cell_angstrom": [10.5, 10.5, 28.0], "elements": "O O O O O O Si Si Si O O O Si O Si Si Si Si O O O O O Si O O O Si O O Si O O O Si O O O Si O O Si O O O O O Si Si O Si O O O O O Si O O Si O Si O Si Si Si O O Si O O O O Hf Hf O Hf Hf O O Hf O O O Hf O O O O O O O Hf O Hf O O O O O Hf Hf O O O Hf Hf Hf O Hf O Hf O O O Hf O Hf O O O O O Hf O O O O O Hf O O Hf O Hf O O O Hf O O Hf Hf O In O O Dy O In Dy O O O", "tags": "1100110000001101000110000111010110110110110000010000101110000101010101111222211212222121212221212122212221121111211212122121111222121111111122121111111111", "positions_angstrom": [[6.297, 5.244, 12.208], [3.88, 5.235, 10.859], [2.245, 6.961, 6.052], [9.739, 0.756, 5.266], [7.233, 0.119, 13.05], [6.48, 9.828, 10.624], [4.377, 3.445, 6.834], [8.325, 4.834, 6.614], [2.793, 5.748, 6.981], [3.972, 4.904, 6.202], [1.731, 2.239, 8.904], [9.006, 8.667, 5.594], [3.47, 0.546, 11.646], [3.395, 9.567, 12.299], [6.05, 4.673, 8.842], [7.404, 9.458, 11.939], [5.438, 9.182, 6.67], [8.047, 7.608, 6.391], [8.058, 1.578, 7.037], [2.126, 1.43, 11.354], [3.661, 7.792, 10.491], [2.16, 9.079, 7.803], [0.265, 2.458, 6.842], [9.608, 6.411, 8.625], [4.755, 3.789, 8.394], [7.07, 3.993, 9.843], [1.636, 7.648, 12.375], [10.299, 10.248, 11.127], [3.973, 8.956, 5.995], [8.578, 3.927, 11.888], [6.451, 1.424, 6.914], [6.156, 2.698, 11.822], [10.377, 5.548, 12.627], [10.213, 9.863, 7.473], [9.947, 4.739, 11.361], [0.544, 3.686, 10.78], [1.187, 9.284, 5.395], [5.642, 6.157, 9.352], [5.144, 2.614, 13.095], [9.506, 5.06, 7.727], [9.539, 5.894, 10.188], [4.6, 5.416, 12.32], [5.422, 9.258, 8.313], [1.712, 4.614, 7.452], [3.032, 2.526, 6.72], [6.487, 8.022, 6.264], [5.645, 2.652, 6.202], [4.08, 6.45, 9.721], [9.346, 2.083, 6.176], [3.34, 6.514, 8.293], [2.411, 8.58, 6.267], [6.914, 4.845, 7.461], [4.153, 6.877, 12.856], [8.411, 7.38, 8.0], [0.647, 9.438, 9.976], [8.899, 9.397, 11.184], [1.056, 2.192, 10.39], [0.404, 7.352, 8.396], [8.251, 6.157, 5.677], [1.647, 2.975, 7.475], [6.047, 0.08, 6.111], [3.138, 7.973, 12.049], [5.942, 1.275, 8.447], [7.047, 3.97, 11.424], [10.173, 9.781, 5.852], [5.555, 10.462, 9.423], [8.738, 3.546, 5.692], [4.234, 0.475, 10.217], [0.667, 8.96, 8.417], [4.373, 4.079, 13.261], [0.276, 10.065, 12.669], [4.189, 1.382, 12.845], [5.558, 1.743, 18.907], [2.042, 4.49, 21.202], [9.039, 4.484, 21.208], [0.29, 0.348, 20.91], [0.295, 7.073, 22.303], [3.715, 8.084, 18.577], [2.059, 4.164, 19.136], [7.293, 5.599, 20.923], [9.132, 5.446, 17.058], [7.293, 0.35, 20.917], [5.544, 5.93, 22.734], [0.274, 3.07, 20.719], [3.791, 1.82, 22.303], [1.855, 0.508, 15.167], [2.04, 0.68, 22.72], [6.157, 2.477, 14.369], [5.539, 3.118, 22.688], [2.095, 9.602, 19.013], [2.05, 8.373, 22.666], [3.809, 8.322, 20.715], [0.286, 1.822, 22.302], [6.954, 1.608, 16.788], [3.8, 7.076, 22.302], [3.621, 6.726, 17.054], [9.046, 8.371, 22.68], [0.09, 6.78, 17.383], [2.046, 5.934, 22.726], [2.034, 3.12, 22.669], [5.545, 9.735, 21.198], [0.411, 8.416, 18.514], [9.042, 0.675, 22.728], [3.794, 0.35, 20.908], [5.55, 8.372, 22.678], [7.28, 2.884, 18.486], [5.478, 0.36, 17.409], [5.545, 4.484, 21.211], [3.94, 1.526, 16.974], [3.77, 2.904, 18.542], [3.799, 4.232, 17.06], [0.124, 10.192, 14.763], [5.536, 0.675, 22.726], [8.746, 5.724, 15.099], [7.891, 7.128, 17.243], [7.289, 1.822, 22.31], [3.888, 9.478, 17.098], [9.041, 9.734, 21.201], [5.718, 9.564, 18.985], [9.048, 5.928, 22.732], [3.799, 3.071, 20.722], [9.504, 8.493, 14.631], [3.797, 5.597, 20.918], [2.274, 0.236, 17.061], [5.986, 6.255, 15.419], [5.525, 4.276, 19.008], [7.446, 8.051, 12.777], [9.032, 3.118, 22.686], [7.287, 3.068, 20.725], [2.043, 9.739, 21.195], [5.556, 7.02, 18.703], [0.291, 5.596, 20.917], [5.314, 5.572, 17.284], [1.803, 1.781, 18.296], [0.177, 2.93, 18.626], [8.956, 4.446, 18.989], [10.211, 1.266, 10.568], [9.03, 1.886, 18.543], [7.365, 0.811, 14.922], [0.286, 4.166, 17.016], [0.289, 8.321, 20.717], [7.297, 7.075, 22.31], [7.235, 8.249, 18.697], [7.299, 8.32, 20.72], [7.541, 7.773, 15.074], [7.197, 4.314, 16.904], [0.526, 9.594, 16.851], [10.018, 7.616, 12.675], [6.716, 9.648, 15.952], [1.935, 5.537, 17.528], [7.051, 4.619, 14.635], [9.268, 1.06, 15.005], [1.999, 7.117, 18.973], [9.025, 9.147, 19.041]]}, "structure_after_r2SCAN": {"cell_angstrom": [10.5, 10.5, 28.0], "elements": "O O O O O O Si Si Si O O O Si O Si Si Si Si O O O O O Si O O O Si O O Si O O O Si O O O Si O O Si O O O O O Si Si O Si O O O O O Si O O Si O Si O Si Si Si O O Si O O O O Hf Hf O Hf Hf O O Hf O O O Hf O O O O O O O Hf O Hf O O O O O Hf Hf O O O Hf Hf Hf O Hf O Hf O O O Hf O Hf O O O O O Hf O O O O O Hf O O Hf O Hf O O O Hf O O Hf Hf O In O O Dy O In Dy O O O", "tags": "1100110000001101000110000111010110110110110000010000101110000101010101111222211212222121212221212122212221121111211212122121111222121111111122121111111111", "positions_angstrom": [[6.348, 5.246, 12.138], [3.896, 5.245, 10.867], [2.245, 6.961, 6.052], [9.739, 0.756, 5.266], [7.165, 0.316, 12.912], [6.658, 9.88, 10.484], [4.377, 3.445, 6.834], [8.325, 4.834, 6.614], [2.793, 5.748, 6.981], [3.972, 4.904, 6.202], [1.731, 2.239, 8.904], [9.006, 8.667, 5.594], [3.585, 0.596, 11.72], [3.407, 9.591, 12.331], [6.05, 4.673, 8.842], [7.514, 9.652, 11.847], [5.438, 9.182, 6.67], [8.047, 7.608, 6.391], [8.058, 1.578, 7.037], [2.302, 1.586, 11.375], [3.628, 7.793, 10.509], [2.16, 9.079, 7.803], [0.265, 2.458, 6.842], [9.608, 6.411, 8.625], [4.755, 3.789, 8.394], [7.144, 4.004, 9.774], [1.701, 7.598, 12.526], [10.469, 10.34, 11.083], [3.973, 8.956, 5.995], [8.558, 3.895, 11.874], [6.451, 1.424, 6.914], [6.048, 2.71, 11.635], [10.041, 5.719, 12.658], [10.213, 9.863, 7.473], [9.895, 4.818, 11.353], [0.611, 3.806, 10.874], [1.187, 9.284, 5.395], [5.641, 6.158, 9.355], [5.273, 2.668, 13.086], [9.506, 5.06, 7.727], [9.515, 5.872, 10.148], [4.643, 5.41, 12.325], [5.422, 9.258, 8.313], [1.712, 4.614, 7.452], [3.032, 2.526, 6.72], [6.487, 8.022, 6.264], [5.645, 2.652, 6.202], [4.075, 6.456, 9.732], [9.346, 2.083, 6.176], [3.34, 6.514, 8.293], [2.411, 8.58, 6.267], [6.914, 4.845, 7.461], [4.228, 6.889, 12.845], [8.411, 7.38, 8.0], [0.718, 9.485, 9.938], [9.057, 9.603, 11.266], [1.176, 2.317, 10.441], [0.404, 7.352, 8.396], [8.251, 6.157, 5.677], [1.647, 2.975, 7.475], [6.047, 0.08, 6.111], [3.176, 7.98, 12.094], [5.942, 1.275, 8.447], [7.031, 3.926, 11.347], [10.173, 9.781, 5.852], [5.592, 10.471, 9.403], [8.738, 3.546, 5.692], [4.316, 0.434, 10.278], [0.667, 8.96, 8.417], [4.392, 4.07, 13.21], [0.639, 10.144, 12.542], [4.347, 1.371, 12.931], [5.949, 2.762, 18.337], [2.432, 5.544, 20.619], [9.43, 5.538, 20.625], [0.681, 1.402, 20.328], [0.686, 8.127, 21.721], [4.086, 9.138, 17.995], [2.45, 5.213, 18.562], [7.684, 6.653, 20.34], [9.528, 6.372, 16.676], [7.684, 1.404, 20.334], [5.935, 6.984, 22.152], [0.665, 4.124, 20.136], [4.182, 2.874, 21.72], [2.027, 1.706, 14.671], [2.431, 1.734, 22.138], [6.494, 2.669, 14.153], [5.929, 4.172, 22.105], [2.454, 10.641, 18.43], [2.441, 9.427, 22.084], [4.2, 9.376, 20.132], [0.677, 2.876, 21.72], [7.59, 2.11, 16.427], [4.191, 8.129, 21.72], [4.096, 7.767, 16.443], [9.436, 9.424, 22.098], [0.363, 7.827, 16.837], [2.437, 6.987, 22.144], [2.424, 4.174, 22.086], [5.936, 10.789, 20.616], [0.79, 9.419, 17.975], [9.432, 1.729, 22.145], [4.185, 1.404, 20.326], [5.941, 9.426, 22.095], [7.796, 3.692, 17.946], [5.808, 1.345, 16.912], [5.935, 5.538, 20.628], [4.314, 2.569, 16.404], [4.175, 3.928, 17.977], [4.168, 5.273, 16.541], [0.462, 11.092, 14.352], [5.927, 1.729, 22.143], [9.158, 6.941, 14.708], [7.922, 7.662, 16.967], [7.68, 2.875, 21.727], [4.209, 10.51, 16.472], [9.432, 10.788, 20.618], [5.969, 10.584, 18.492], [9.439, 6.982, 22.149], [4.19, 4.125, 20.139], [9.206, 9.869, 14.476], [4.188, 6.651, 20.335], [2.653, 1.306, 16.49], [6.432, 6.674, 14.903], [6.024, 5.266, 18.367], [7.595, 8.247, 12.678], [9.423, 4.172, 22.103], [7.678, 4.122, 20.142], [2.434, 10.793, 20.612], [5.832, 8.082, 18.232], [0.682, 6.65, 20.334], [5.728, 6.596, 16.809], [2.242, 2.796, 17.795], [0.651, 3.956, 18.09], [9.407, 5.391, 18.482], [10.347, 1.376, 10.616], [9.567, 2.807, 18.081], [7.939, 1.108, 14.616], [0.72, 5.185, 16.448], [0.68, 9.375, 20.135], [7.688, 8.129, 21.727], [7.538, 9.294, 18.012], [7.69, 9.373, 20.137], [7.541, 8.48, 14.769], [8.023, 4.85, 16.24], [0.99, 10.488, 16.24], [10.127, 7.887, 13.028], [6.984, 10.149, 16.012], [2.384, 6.546, 16.894], [7.853, 5.22, 14.091], [9.608, 1.976, 14.301], [2.382, 8.118, 18.323], [9.381, 10.083, 18.394]]}, "notes_on_the_results": {"known_limit": "Where our DFT code holds a lanthanide's 4f shell in the core, it uses pslibrary's PAW files with an added f projector. That projector was set by agreement with VASP, so a repeat in VASP isn't wholly independent. "}, "run_times": ["melt and quench of 2 cells with the learned potential PET-MAD, 64 runs (154 atoms): 1,740 to 5,097 s each on 4 vCPUs (AMD EPYC, Intel Xeon).", "r²SCAN relaxation in our DFT code, 128 runs (154 atoms): 79 to 1,364 s each on 16 vCPUs (AMD EPYC, Intel Xeon).", "HSE06 single point in our DFT code, 4 runs (154 atoms): 399 to 471 s each on 16 vCPUs (AMD EPYC)."]}